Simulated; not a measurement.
{"material": "amorphous Ga₀.₉Al₀.₁O₁.₀₉N₀.₂₇ on GaN", "family": "amorphous insulators on GaN and silicon carbide", "design": {"channel": "GaN", "host": "Ga", "guest": "Al", "share": 0.1, "nitrogen": 0.2}, "what": "one cell of amorphous Ga₀.₉Al₀.₁O₁.₀₉N₀.₂₇", "formula": "Al5Ga47N14O57", "method": "Quenched from the melt with the learned potential PET-MAD, which also gave the vibrations, and relaxed with its cell in r²SCAN (our DFT code). The gap with vibrations is from one snapshot, so its difference from the gap at rest is noisy. A gap is at Γ. It passes over one filled level for every 20 anions, and up to as many empty ones that are spread over fewer than ten atoms. The optical permittivity is from r²SCAN in VASP.", "check_against_measurements": {"summary": "Barriers for holes were compared with 18 photoemission values from three groups, mostly of simple oxides on GaN. A change of insulator within one group's values was 0.63 eV off, against 1.03 eV for predicting no change, but among the metal oxides alone it was hardly better than predicting no change. Barriers for electrons failed the same check (1.6 eV off, no better than no change), and oxynitrides, the interface's own dipole and the other properties are unchecked.", "properties": {"barrier for holes": {"bar": "missed, with an error in a change of 0.63 eV, where 0.5 was allowed and predicting no change gives 1.03", "least_change_taken_as_resolved": "0.65 eV"}}, "failed": {"barrier for electrons": "an error in a change of 1.63 eV, against a bar of 0.50 and 1.60 for predicting no change"}}, "known_limit": "Against 12 measured cases on GaN and SiC, ten of this method's conduction edges were within about 0.8 eV, as often high as low. MgO's was about 3 eV too low, and that of an oxide of Al and Ti 1.5 eV too high. So a change in the barrier for electrons between insulators was no better than predicting none.", "caveats": ["By our own rule, a cell is partly crystallised if its cations' strongest Bragg peak is over half a perfect crystal's. Glassy ones have 0.15 to 0.4 of it, and some lie between.", "The hybrid's gaps of these glasses can miss those of real films by about 2 eV either way. Silica's is 9.9 eV against a measured 8.9 (Afanas'ev and Stesmans, 2000), and MgO's barriers on GaN are 2.3 eV for holes and 0.1 for electrons, against a measured 1.2 and 2.8 (Supardan and colleagues, 2019)."], "quench_ps": 14.7, "partly_crystallised": false, "density_g_cm3": 4.892, "optical_permittivity_zz": 3.728, "gap_ev": {"r2scan": 2.456, "hse06": 3.461, "dielectric_dependent_pbe0": 4.357, "dielectric_dependent_pbe0_with_vibrations": 4.178}, "cations": {"Al": {"anions_around": 4.0, "median_bond_angstrom": 1.775}, "Ga": {"anions_around": 4.34, "median_bond_angstrom": 1.902}}, "largest_force_left_ev_angstrom": 0.042, "structure_from_learned_potential": {"lattice_angstrom": [[11.561, 0.0, 0.0], [0.0, 11.561, 0.0], [0.0, 0.0, 11.561]], "sites_fractional": [["Al", 0.6638, 0.623, 0.3454], ["Ga", 0.9228, 0.5822, 0.3676], ["O", 0.7216, 0.4105, 0.5974], ["Ga", 0.2921, 0.0678, 0.0417], ["N", 0.2078, 0.3435, 0.5177], ["O", 0.0491, 0.658, 0.8596], ["O", 0.2683, 0.0868, 0.8873], ["Ga", 0.9807, 0.4093, 0.1724], ["Ga", 0.6072, 0.2412, 0.8524], ["O", 0.8447, 0.5289, 0.7759], ["Ga", 0.5934, 0.7503, 0.6339], ["O", 0.7158, 0.0978, 0.5615], ["Al", 0.6544, 0.0773, 0.4222], ["N", 0.3849, 0.5181, 0.1399], ["N", 0.0684, 0.207, 0.3767], ["N", 0.4175, 0.044, 0.1495], ["Ga", 0.8147, 0.5415, 0.6115], ["Ga", 0.1518, 0.7105, 0.7501], ["N", 0.6823, 0.1357, 0.1029], ["Ga", 0.4479, 0.8876, 0.096], ["O", 0.0319, 0.8087, 0.0929], ["O", 0.4488, 0.7252, 0.0214], ["O", 0.7578, 0.4586, 0.0211], ["O", 0.5984, 0.4485, 0.808], ["Ga", 0.3772, 0.6076, 0.7525], ["Ga", 0.3113, 0.3707, 0.1462], ["O", 0.753, 0.281, 0.9047], ["O", 0.9346, 0.5677, 0.2007], ["Ga", 0.4243, 0.2324, 0.3814], ["O", 0.1639, 0.9025, 0.3212], ["O", 0.5678, 0.166, 0.3341], ["Ga", 0.7375, 0.2535, 0.5922], ["Ga", 0.7344, 0.3693, 0.3085], ["Ga", 0.0934, 0.3252, 0.9731], ["O", 0.5996, 0.249, 0.6945], ["Ga", 0.9338, 0.2712, 0.4413], ["O", 0.8412, 0.3243, 0.1942], ["O", 0.8621, 0.7639, 0.7279], ["Ga", 0.393, 0.998, 0.5068], ["Ga", 0.0334, 0.868, 0.2406], ["O", 0.9594, 0.0188, 0.2171], ["O", 0.4391, 0.9062, 0.8199], ["O", 0.9086, 0.2576, 0.6033], ["Ga", 0.4148, 0.6026, 0.4692], ["O", 0.5512, 0.9719, 0.4653], ["Ga", 0.5256, 0.7866, 0.8945], ["O", 0.885, 0.0457, 0.7408], ["Ga", 0.0454, 0.644, 0.0269], ["O", 0.7885, 0.856, 0.1791], ["O", 0.9821, 0.4197, 0.3607], ["N", 0.9283, 0.61, 0.5254], ["O", 0.2917, 0.7167, 0.8502], ["Ga", 0.2891, 0.8849, 0.8738], ["Ga", 0.0579, 0.1459, 0.2241], ["O", 0.2953, 0.9016, 0.0303], ["Al", 0.2142, 0.1795, 0.7798], ["O", 0.6688, 0.6161, 0.6017], ["O", 0.1869, 0.4326, 0.2396], ["O", 0.1962, 0.637, 0.092], ["Ga", 0.296, 0.0177, 0.2793], ["Al", 0.8973, 0.6639, 0.8323], ["Ga", 0.8839, 0.8399, 0.0381], ["O", 0.2789, 0.894, 0.559], ["Ga", 0.1829, 0.1793, 0.5002], ["O", 0.4386, 0.0723, 0.6489], ["Ga", 0.5309, 0.159, 0.1749], ["Ga", 0.3774, 0.3527, 0.8889], ["O", 0.8392, 0.9887, 0.0055], ["O", 0.2557, 0.3223, 0.0019], ["Ga", 0.5829, 0.4792, 0.6521], ["O", 0.3727, 0.8942, 0.3621], ["N", 0.8655, 0.6859, 0.9874], ["O", 0.6182, 0.3712, 0.1969], ["O", 0.6152, 0.0763, 0.8438], ["N", 0.3244, 0.2965, 0.7405], ["O", 0.0285, 0.4655, 0.0214], ["N", 0.4274, 0.5185, 0.6137], ["O", 0.1943, 0.0873, 0.1693], ["O", 0.4946, 0.2726, 0.9584], ["O", 0.4765, 0.3045, 0.5071], ["Ga", 0.8116, 0.8587, 0.37], ["Ga", 0.9346, 0.7591, 0.5852], ["O", 0.0419, 0.2646, 0.1159], ["Ga", 0.5269, 0.8376, 0.382], ["Ga", 0.4474, 0.2352, 0.6442], ["Ga", 0.5377, 0.5152, 0.1891], ["O", 0.5268, 0.5579, 0.3571], ["O", 0.0791, 0.2436, 0.8325], ["Ga", 0.2634, 0.5886, 0.2369], ["Ga", 0.138, 0.3754, 0.3812], ["O", 0.5225, 0.6922, 0.7686], ["O", 0.7554, 0.0072, 0.3342], ["O", 0.4025, 0.2703, 0.2258], ["O", 0.6409, 0.8977, 0.685], ["O", 0.5259, 0.8235, 0.2244], ["O", 0.9442, 0.7738, 0.3381], ["O", 0.0893, 0.7917, 0.6086], ["O", 0.682, 0.7652, 0.3931], ["O", 0.2243, 0.5765, 0.6871], ["Ga", 0.6828, 0.0188, 0.9759], ["Ga", 0.8014, 0.588, 0.1005], ["O", 0.7664, 0.515, 0.3685], ["N", 0.6052, 0.8765, 0.0051], ["Ga", 0.8007, 0.0296, 0.1763], ["N", 0.2773, 0.6475, 0.3865], ["Ga", 0.65, 0.7817, 0.1342], ["O", 0.4835, 0.7479, 0.5142], ["Ga", 0.3346, 0.6162, 0.0036], ["Ga", 0.1505, 0.9397, 0.6456], ["Ga", 0.2479, 0.8039, 0.421], ["Al", 0.533, 0.9963, 0.7429], ["N", 0.3139, 0.1147, 0.4182], ["N", 0.6651, 0.6262, 0.1804], ["O", 0.3698, 0.5114, 0.8853], ["O", 0.8545, 0.8879, 0.5266], ["O", 0.7741, 0.2614, 0.4184], ["Ga", 0.2804, 0.4293, 0.63], ["N", 0.138, 0.106, 0.6479], ["Ga", 0.7446, 0.4424, 0.864], ["O", 0.1564, 0.8814, 0.7929], ["Ga", 0.7862, 0.9723, 0.6447], ["Ga", 0.7328, 0.3001, 0.0729], ["Ga", 0.986, 0.1585, 0.707]]}, "structure_after_r2scan": {"lattice_angstrom": [[11.765, -0.015, 0.02], [-0.015, 11.453, 0.079], [0.02, 0.079, 11.387]], "sites_fractional": [["Al", 0.6632, 0.6219, 0.3457], ["Ga", 0.9197, 0.5839, 0.3647], ["O", 0.7266, 0.4072, 0.6042], ["Ga", 0.2925, 0.0681, 0.0419], ["N", 0.1987, 0.3452, 0.5222], ["O", 0.0477, 0.6608, 0.8587], ["O", 0.2674, 0.0823, 0.8849], ["Ga", 0.9734, 0.4083, 0.1706], ["Ga", 0.6037, 0.2517, 0.8484], ["O", 0.8456, 0.5368, 0.7744], ["Ga", 0.5937, 0.7463, 0.6345], ["O", 0.713, 0.0927, 0.5689], ["Al", 0.6531, 0.0762, 0.4256], ["N", 0.385, 0.5201, 0.141], ["N", 0.0677, 0.2066, 0.3775], ["N", 0.4168, 0.0465, 0.1499], ["Ga", 0.8127, 0.5423, 0.609], ["Ga", 0.1557, 0.7091, 0.7517], ["N", 0.6802, 0.1367, 0.1023], ["Ga", 0.4502, 0.8904, 0.0958], ["O", 0.0302, 0.8091, 0.0935], ["O", 0.4503, 0.7269, 0.0241], ["O", 0.7675, 0.4577, 0.0203], ["O", 0.6031, 0.4459, 0.8151], ["Ga", 0.38, 0.6061, 0.7536], ["Ga", 0.3114, 0.3723, 0.1468], ["O", 0.751, 0.2805, 0.9004], ["O", 0.9312, 0.5695, 0.1963], ["Ga", 0.4234, 0.2302, 0.3788], ["O", 0.1626, 0.8988, 0.3258], ["O", 0.5672, 0.1671, 0.3366], ["Ga", 0.741, 0.2491, 0.5942], ["Ga", 0.7322, 0.3674, 0.3079], ["Ga", 0.0944, 0.3252, 0.9743], ["O", 0.5912, 0.2599, 0.6869], ["Ga", 0.9331, 0.2687, 0.4403], ["O", 0.839, 0.32, 0.195], ["O", 0.8649, 0.7762, 0.7237], ["Ga", 0.3921, 0.9967, 0.5077], ["Ga", 0.0343, 0.8673, 0.2437], ["O", 0.9582, 0.0175, 0.2192], ["O", 0.4418, 0.9078, 0.8174], ["O", 0.9089, 0.2533, 0.604], ["Ga", 0.417, 0.5985, 0.4707], ["O", 0.5483, 0.9714, 0.4671], ["Ga", 0.5264, 0.7884, 0.8946], ["O", 0.8872, 0.041, 0.7436], ["Ga", 0.0462, 0.6453, 0.0287], ["O", 0.788, 0.8561, 0.1809], ["O", 0.9808, 0.4197, 0.3566], ["N", 0.9274, 0.6093, 0.5242], ["O", 0.295, 0.7157, 0.8523], ["Ga", 0.293, 0.8876, 0.8716], ["Ga", 0.0588, 0.143, 0.2248], ["O", 0.2992, 0.9009, 0.0309], ["Al", 0.2115, 0.1785, 0.7792], ["O", 0.6672, 0.6116, 0.6013], ["O", 0.1916, 0.4322, 0.2417], ["O", 0.1965, 0.6387, 0.0928], ["Ga", 0.2964, 0.0167, 0.2796], ["Al", 0.8987, 0.6723, 0.83], ["Ga", 0.8844, 0.8442, 0.0395], ["O", 0.2813, 0.8914, 0.5633], ["Ga", 0.1827, 0.1799, 0.5003], ["O", 0.4406, 0.0736, 0.6473], ["Ga", 0.5306, 0.1618, 0.1725], ["Ga", 0.3734, 0.3487, 0.8906], ["O", 0.8371, 0.9939, 0.0064], ["O", 0.2535, 0.3184, 0.0043], ["Ga", 0.5835, 0.47, 0.6547], ["O", 0.372, 0.8908, 0.361], ["N", 0.8627, 0.6927, 0.9848], ["O", 0.6193, 0.3721, 0.1937], ["O", 0.6171, 0.0827, 0.8375], ["N", 0.3209, 0.2954, 0.7407], ["O", 0.031, 0.4669, 0.0212], ["N", 0.4296, 0.5144, 0.6181], ["O", 0.1934, 0.0851, 0.1693], ["O", 0.4906, 0.2677, 0.9579], ["O", 0.4612, 0.3129, 0.503], ["Ga", 0.8093, 0.8583, 0.366], ["Ga", 0.9387, 0.7608, 0.5783], ["O", 0.0388, 0.264, 0.1166], ["Ga", 0.5263, 0.8368, 0.3836], ["Ga", 0.4414, 0.2372, 0.6418], ["Ga", 0.5366, 0.516, 0.1876], ["O", 0.5282, 0.5567, 0.3574], ["O", 0.0795, 0.2421, 0.8339], ["Ga", 0.265, 0.5883, 0.2385], ["Ga", 0.1339, 0.3761, 0.3816], ["O", 0.5234, 0.6896, 0.7715], ["O", 0.7526, 0.0096, 0.3344], ["O", 0.4058, 0.2723, 0.2224], ["O", 0.6427, 0.893, 0.6873], ["O", 0.5314, 0.8299, 0.2251], ["O", 0.9415, 0.7708, 0.3374], ["O", 0.0908, 0.7912, 0.604], ["O", 0.6816, 0.7645, 0.3952], ["O", 0.2284, 0.5783, 0.6865], ["Ga", 0.6829, 0.024, 0.9724], ["Ga", 0.7993, 0.5917, 0.0977], ["O", 0.7657, 0.5139, 0.3678], ["N", 0.6054, 0.881, 0.003], ["Ga", 0.8002, 0.0335, 0.1761], ["N", 0.2802, 0.6439, 0.3903], ["Ga", 0.651, 0.7848, 0.1328], ["O", 0.4834, 0.745, 0.516], ["Ga", 0.3348, 0.6198, 0.0036], ["Ga", 0.1511, 0.9381, 0.6444], ["Ga", 0.2495, 0.8005, 0.4247], ["Al", 0.5377, 0.9977, 0.7391], ["N", 0.3123, 0.114, 0.4185], ["N", 0.6637, 0.6269, 0.1777], ["O", 0.3702, 0.5087, 0.888], ["O", 0.8581, 0.891, 0.5211], ["O", 0.7751, 0.2595, 0.4202], ["Ga", 0.2797, 0.4295, 0.6292], ["N", 0.1366, 0.1039, 0.6486], ["Ga", 0.7506, 0.4442, 0.8621], ["O", 0.1604, 0.8775, 0.7933], ["Ga", 0.7911, 0.961, 0.6507], ["Ga", 0.7331, 0.2987, 0.0713], ["Ga", 0.9871, 0.1546, 0.7087]]}, "run_times": ["r²SCAN and HSE06 on the channel's crystal in our DFT code (4 atoms): 11 s on 16 vCPUs (Intel Xeon).", "melt, quench and vibrations of the glass with PET-MAD, 6 runs (123 atoms): 2,472 to 3,175 s each on 4 vCPUs (AMD EPYC).", "r²SCAN relaxation of the glass in our DFT code, 6 runs (123 atoms): 132 to 253 s each on 16 vCPUs (AMD EPYC, Intel Xeon).", "levels of the glass in our DFT code, once with HSE06 and twice with dielectric-dependent PBE0, 6 runs (123 atoms): 309 to 691 s each on 16 vCPUs (AMD EPYC, Intel Xeon).", "melt and quench of the insulator on the channel with PET-MAD, 10 runs (311 atoms): 1,195 to 1,805 s each on 16 vCPUs (AMD EPYC, Intel Xeon).", "r²SCAN relaxation of the stack in our DFT code, 10 runs (401 atoms): 343 to 696 s each on 16 vCPUs (AMD EPYC, Intel Xeon)."]}